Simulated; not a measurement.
{"formula": "Li3NiCoMnO6", "space_group": "C2", "property": "the optical frequencies, with the atoms that move in each", "method": {"name": "lattice dynamics at Γ, starting from the crystal as relaxed in r²SCAN+U (U = 2.4 eV on Ni, 2.3 eV on Co and 1.7 eV on Mn)", "program": "our DFT code", "run_in": "r²SCAN+U", "as_run": ["Our DFT code calculated the vibrations at Γ from displacements in r²SCAN+U, for the relaxed crystal, in its magnetic order."], "in_general": "The harmonic frequencies at the zone centre of the primitive cell are calculated in the ground state's own method and magnetic order, for a metal or an insulator. They leave out the longitudinal shift, anharmonicity and the rest of the zone, so they can't show that a crystal is stable. Against 15 or more crystals' measurements, r²SCAN's and HSE06's highest frequency was typically 2 or 3% off, more if soft. Our DFT code gives the force constants, or VASP the forces on displaced atoms, from which our own scripts take them. The scripts impose the crystal's symmetry and the acoustic sum rule, and find the modes.", "caveats": ["The real crystal has Ni, Co and Mn mixed on one site. This is an ordered model of it."]}, "notes": ["Our DFT code calculated the vibrations at Γ from displacements in r²SCAN+U, for the relaxed crystal, in its magnetic order."], "structure": {"cell": {"a": 4.962, "b": 8.574, "c": 5.014, "beta": 109.4}, "sites": [["Li", "2a", 0, 0, 0], ["Li", "2a", 0, 0.3328, 0], ["Li", "2a", 0, 0.6704, 0], ["Ni", "2b", 0, 0.167, 0.5], ["Co", "2b", 0, 0.8336, 0.5], ["Mn", "2b", 0, 0.5, 0.5], ["O", "4c", 0.2223, 0.6654, 0.7264], ["O", "4c", 0.247, 0.4911, 0.2774], ["O", "4c", 0.2498, 0.3442, 0.7246]], "relaxed_in": "r²SCAN+U (U = 2.4 eV on Ni, 2.3 eV on Co and 1.7 eV on Mn)", "starting_structure": "a calculated one from the Materials Project"}, "values": {"lowest_optical_vibration_at_Γ_in_cm⁻¹": 192, "highest_vibration_at_Γ_without_the_longitudinal_shift_in_cm⁻¹": 610}, "notes_on_the_results": {"notes": ["Optical vibrations at Γ in cm⁻¹, each with the element that has the largest share of its kinetic energy: 192 (57% Ni), 212 (82% Li), 231 (92% Li), 260 (33% Li), 279 (66% Ni), 288 (64% Ni), 320 (69% Li), 327 (41% Li), 345 (54% Li), 348 (68% Li), 355 (71% Li), 377 (53% Li), 385 (53% Li), 400 (59% O), 404 (49% O), 414 (70% O), 421 (60% Li), 444 (64% O), 448 (58% O), 449 (90% O), 470 (90% O), 488 (84% O), 489 (81% O), 496 (75% O), 501 (73% O), 516 (92% O), 529 (96% O), 533 (98% O), 546 (79% O), 549 (83% O), 559 (99% O), 591 (44% O), 610 (100% O). In a polar crystal these are the transverse frequencies.", "Each element's frequency in cm⁻¹, if one of its atoms moved in every primitive cell, all in step, with the other atoms held, as a root mean square over sites and directions: Li 351, Ni 262, Co 360, Mn 368 and O 474. The root mean square of all the frequencies at Γ, with the three acoustic ones as zero, is 414 cm⁻¹."]}, "run_times": {"this_calculation": ["Our DFT code, r²SCAN+U finite-difference Γ-point phonons with their ground state (24 atoms, 80 k-points, spin-polarised): 2.5 h on 16 vCPUs (AMD EPYC)."]}}